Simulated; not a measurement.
{"formula": "Pd8Sn2Te", "space_group": "I4/mmm", "property": "Bader charges", "method": {"name": "r²SCAN, with Bader's analysis of the density", "program": "our DFT code", "known_error": "In our tests on over 100 crystals, our DFT code's and VASP's mean charges of an element differed by 0.01 e in the median, and by about 0.3 e at most, in perchlorates, where our DFT code's match a calculation with all the electrons."}, "notes": ["Sites are numbered by element in the order of the structure's list, and are given only where an element's atoms differ by 0.05 e or more.", "A Bader charge is not an oxidation state: in a salt it's usually smaller, and in an alloy it also counts how the atoms share the space.", "Our own script averages the atoms' charges, and gives any maximum of the density on a bond between two like atoms of a non-metal or metalloid to those atoms.", "Electrons between the atoms, as in an electride, count as an atom's unless the density has a maximum there.", "The values leave out spin–orbit coupling."], "structure": {"cell": {"a": 4.05, "c": 22.823}, "sites": [["Pd", "4d", 0, 0.5, 0.25], ["Pd", "4e", 0, 0, 0.1622], ["Pd", "8g", 0, 0.5, 0.0777], ["Sn", "4e", 0, 0, 0.3335], ["Te", "2a", 0, 0, 0]], "relaxed_in": "r²SCAN", "starting_structure": "a calculated one from the Alexandria database"}, "values": {"mean_charges_e": {"Pd": -0.24, "Sn": 0.83, "Te": 0.27}, "charges_of_unlike_sites_e": {"Pd1": -0.31, "Pd2": -0.28, "Pd3": -0.18}, "mean_basin_volumes_Å3": {"Pd": 16.8, "Sn": 15.8, "Te": 21.1}}, "ground_state": {"method": "r²SCAN", "program": "our DFT code", "energy_above_hull_meV_per_atom": 26, "magnetic_order": "none"}, "run_times": {"this_property": ["Our DFT code, r²SCAN single point with Bader charges (11 atoms, 576 k-points): 55 s on 4 vCPUs (Intel Xeon)."]}}